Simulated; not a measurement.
{"subject": "Diffusion of one Ag adatom on bare InP(110)", "series": ["Adatoms on bare InP(110), in which the adatom changes", "Ag adatoms on bare faces of compounds and semiconductors, in which the substrate changes"], "substrate": "The cell has In₃₀P₃₀ and one adatom, in 12.49 × 11.77 Å at 90°, and is 24.3 Å high. The slab was cut from the bulk crystal, with 5 atomic layers and a bare, relaxed back. The lowest 2 are held. Its lattice constants are r²SCAN+rVV10's. The clean slab was relaxed in each semilocal method, also from one random shake, which found nothing lower by over 0.02 eV.", "method": {"r²SCAN+rVV10": "Plane-wave PAW in the DFT code, with a cutoff of 450 eV (the middle of a smooth one), 2 × 2 k-points shifted off Γ, Gaussian smearing of 0.01 eV extrapolated to zero, and a dipole correction. Spin is collinear, with a free moment. Each site and saddle is converged to 0.03 eV/Å on DFT's own forces, and each saddle's DFT curvature along its path is negative or nearly zero, unless a doubt says otherwise. Forces had an SCF tolerance of 1e-6 eV an atom, which is looser than the default. Each energy had the default, and the program's search for lower electronic states.", "rev-vdW-DF2": "Converged in the same way in the same cell, with a cutoff of 420 eV. Its points began at r²SCAN+rVV10's, and it had no search of its own for other sites or paths.", "PBEsol": "Converged in the same way in the same cell, with a cutoff of 420 eV. Its points began at r²SCAN+rVV10's, and it had no search of its own for other sites or paths.", "HSE06+D3(BJ)": "Single points on r²SCAN+rVV10's structures, at 420 eV, with the search for lower electronic states. D3 has its published weights, under which its coefficients can jump along a path, so the barriers are HSE06's without it. Only each route's highest saddle was repeated.", "search": "The learned potential PET-MAD-S v1.6.0, corrected to this case's 77 r²SCAN+rVV10 points, proposed the structures. From 17 unlike places it found 1 site and traced 2 paths between sites. Exchange with the surface's atoms isn't covered. Every energy here is DFT's, but which sites a saddle joins, and the stability of each point in other directions, rest on that corrected potential. Further rounds let routes stop at minima beneath the surface that lie above the lowest site, but DFT converged no lower route, so the sites and routes are the earlier rounds'.", "left_out": "The energies have no zero-point or thermal part, and no spin–orbit coupling. The cell is neutral, and the surface has no defects but those named."}, "known_errors": ["Against 87 measured barriers on flat faces, mostly of metals, r²SCAN+rVV10's median error is 26% (0.08 eV), more often too high than too low, which misses our mark of 20%. Between cases that share an adatom or a substrate and differ by over 0.1 eV, it has the right order in 169 of 186 pairs, with a mean error of 47% of the mean difference. The measurements have errors too, and those of different laboratories sometimes differ severalfold. Only 9 of them aren't on metals (Ge(001), Si(001), TiO2(110), graphene), and there the median error is 31% (0.09 eV), or 26% in PBEsol.", "Against 26 measured adsorption energies of metal atoms, nearly all on metals, r²SCAN+rVV10's median error is 26% (0.53 eV; always guessing the measured median gives 15%), and it binds too strongly in 21. That misses our mark of 10%.", "A harder search from other starts, begun on another potential, was made for 19 random cases of this sort (4 slower ones, on the less symmetric faces above all, had not ended, and may do worse). It changed 1 of 18 barriers by over 0.03 eV (+0.12 eV), and 3 more had a value in only one of the searches. Rearranged structures are only met by chance, and it met one over 0.1 eV below the usual search's lowest in 4 of those cases. In one its lowest site was 0.1 eV (3%) lower.", "Thicker or wider slabs of this sort weren't tried with an adatom."], "meanings": "An adsorption energy is from the clean slab and the free atom, and is negative where the atom binds. A barrier for hopping is the highest saddle on the lowest route that was found from the adatom's lowest site to a copy of it, less that site's energy. A structure counts as rearranged, and not as a site, if an atom of the slab has left its place, or if the adatom lies over 2 Å below where it would touch the slab from above (by covalent radii).", "energies_eV": {"barrier for hopping, in the easiest direction": {"r²SCAN+rVV10": 0.266, "rev-vdW-DF2": 0.184, "PBEsol": 0.232, "HSE06": 0.278}, "barrier for hopping, in any other direction": {"r²SCAN+rVV10": 0.902, "rev-vdW-DF2": 0.799, "PBEsol": 0.843, "HSE06": 0.717}, "adsorption energy": {"r²SCAN+rVV10": -1.956, "rev-vdW-DF2": -1.701, "PBEsol": -1.955, "HSE06+D3(BJ)": -1.785}}, "agreement_between_methods": ["The barrier for hopping spans 0.094 eV among these 4 methods, or 39% of their mean size.", "The adsorption energy spans 0.255 eV among these 4 methods, or 14% of their mean size.", "They agree on the sign of each energy that more than one of them gives."], "rates_per_second": {"about": "At 25, 100, 250 and 400 °C, for crossing one copy of that saddle from the site that its barrier counts from, by transition-state theory with no tunnelling or recrossing. Every method takes r²SCAN+rVV10's prefactors, which treat the adatom alone, on a held slab, as a quantum harmonic oscillator. The prefactors haven't been checked against measurements, and an error of 0.1 eV in a barrier changes a rate 49-fold at 25 °C and 5.6-fold at 400 °C.", "hopping, in the easiest direction": {"prefactor": "1.3e12, 1.3e12, 1.3e12, 1.3e12 (from vibrations of 1.3, 1.8 and 2.8 THz at the site, and 1.7 and 2.9 THz across the saddle)", "r²SCAN+rVV10": "4.3e7, 3.4e8, 3.7e9, 1.4e10", "rev-vdW-DF2": "1.0e9, 4.4e9, 2.3e10, 5.6e10", "PBEsol": "1.6e8, 9.9e8, 7.8e9, 2.5e10", "HSE06": "2.7e7, 2.4e8, 2.8e9, 1.1e10", "fastest_over_slowest": "39, 19, 8, 5.1"}, "hopping, in any other direction": {"prefactor": "1.4e12, 1.4e12, 1.4e12, 1.4e12 (from vibrations of 1.3, 1.8 and 2.8 THz at the site, and 1.5 and 3.3 THz across the saddle)", "r²SCAN+rVV10": "7.7e-4, 8.9e-1, 2.8e3, 2.4e5", "rev-vdW-DF2": "4.2e-2, 2.2e1, 2.7e4, 1.4e6", "PBEsol": "7.7e-3, 5.6e0, 1.0e4, 6.6e5", "HSE06": "1.0e0, 2.8e2, 1.7e5, 5.8e6", "fastest_over_slowest": "1.3e3, 3.2e2, 61, 24"}}, "routes_in_r²SCAN+rVV10": {"barrier for hopping, in the easiest direction": "The route runs along the [1-10] chains. On the corrected potential the route has 1 move, of 4.2 Å, and advances by (4.2, 0.0) Å.", "barrier for hopping, in any other direction": "The route runs across the [1-10] chains. On the corrected potential the route has 1 move, of 5.9 Å, and advances by (0.0, 5.9) Å."}, "sites_and_saddles_in_r²SCAN+rVV10": {"lowest site": {"nearest_neighbours_A": "2 P at 2.68, 1 In at 2.81, 1 P at 3.16, 1 In at 3.34", "height_over_the_clean_slab's_outermost_atom_A": 0.6, "most_displaced_atom_of_the_slab": "In, by 0.47 Å", "adatom's_Bader_charge_e": 0.13, "adatom's_Hirshfeld_moment_muB": 0.27, "cell's_moment_muB": 1.0, "highest_filled_and_lowest_empty_level_at_the_sampled_k_points_from_the_vacuum_eV": {"r²SCAN+rVV10": [-4.8, -4.2], "HSE06+D3(BJ)": [-4.86, -3.96]}, "atoms_around_the_adatom_A": "Ag 0.00 0.00 0.00; P 1.98 -1.67 -0.66; P -1.99 -1.67 -0.66; In 0.00 2.67 -0.87; P 0.00 1.11 -2.96; In 0.00 -3.06 -1.34; In 2.05 -0.38 -2.92; In -2.05 -0.38 -2.92"}, "saddle of the hop in the easiest direction": {"energy_over_the_lowest_site_eV": 0.266, "nearest_neighbours_A": "1 P at 2.52, 2 In at 3.01, 1 In at 3.11", "height_over_the_clean_slab's_outermost_atom_A": 0.49, "most_displaced_atom_of_the_slab": "In, by 0.26 Å", "adatom's_Bader_charge_e": 0.01, "adatom's_Hirshfeld_moment_muB": 0.27, "cell's_moment_muB": 1.0, "highest_filled_and_lowest_empty_level_at_the_sampled_k_points_from_the_vacuum_eV": {"r²SCAN+rVV10": [-4.56, -4.09], "HSE06+D3(BJ)": [-4.58, -3.85]}, "adatom's_rough_share_of_the_motion_along_the_path": 0.59, "atoms_around_the_adatom_A": "Ag 0.00 0.00 0.00; P 0.00 -2.45 -0.60; In -1.99 2.06 -0.95; In 1.99 2.06 -0.95; In 0.00 -1.17 -2.88; P 2.07 0.32 -2.83; P -2.07 0.32 -2.83; P 0.00 3.55 -0.47"}, "saddle of the hop in another direction": {"energy_over_the_lowest_site_eV": 0.902, "nearest_neighbours_A": "1 P at 2.50, 1 In at 2.75", "height_over_the_clean_slab's_outermost_atom_A": 1.88, "most_displaced_atom_of_the_slab": "In, by 0.26 Å", "adatom's_Bader_charge_e": 0.08, "adatom's_Hirshfeld_moment_muB": 0.39, "cell's_moment_muB": 1.0, "highest_filled_and_lowest_empty_level_at_the_sampled_k_points_from_the_vacuum_eV": {"r²SCAN+rVV10": [-4.26, -3.74], "HSE06+D3(BJ)": [-4.2, -3.51]}, "adatom's_rough_share_of_the_motion_along_the_path": 0.91, "atoms_around_the_adatom_A": "Ag 0.00 0.00 0.00; P -1.52 0.26 -1.97; In 0.60 -1.13 -2.44; P 2.60 0.32 -1.88; In -3.67 -0.90 -2.53; In -1.53 1.64 -4.14"}}, "clean_surface": {"band_edges_on_a_Γ_centred_2x2_mesh_from_the_vacuum_eV": {"r²SCAN+rVV10": [-5.41, -4.07], "HSE06+D3(BJ)": [-5.6, -3.91]}, "the_same_at_the_k_points_of_the_adatom's_runs,_which_can_miss_the_edges": {"r²SCAN+rVV10": [-5.66, -3.79], "HSE06+D3(BJ)": [-5.86, -3.61]}}, "free_atom": {"moment_muB": {"r²SCAN+rVV10": 1.0, "rev-vdW-DF2": 1.0, "PBEsol": 1.0, "HSE06+D3(BJ)": 1.0}}, "run_times": ["r²SCAN+rVV10 relaxation of a clean slab (60 atoms): 77 s on 16 vCPUs (AMD EPYC).", "search for sites and paths on the learned potential PET-MAD-S v1.6.0 (61 atoms): 144 s on 8 vCPUs (AMD EPYC).", "r²SCAN+rVV10 single points that steer the search in the DFT code, 16 runs (61 atoms): 64 to 328 s each on 16 vCPUs (AMD EPYC, AMD EPYC 9755, Intel Xeon).", "search for sites and paths on the learned potential PET-MAD-S v1.6.0, corrected to the DFT points so far, 9 runs (61 atoms): 213 to 887 s each on 8 vCPUs (AMD EPYC, Intel Xeon).", "r²SCAN+rVV10 points that settle a minimum, and its search for lower states, in the DFT code, 3 runs (61 atoms): 318 to 457 s each on 16 vCPUs (AMD EPYC, Intel Xeon).", "r²SCAN+rVV10 points that settle a saddle, and its search for lower states, in the DFT code, 6 runs (61 atoms): 193 to 2,915 s each on 16 vCPUs (AMD EPYC, Intel Xeon).", "r²SCAN+rVV10 single point of a clean slab, with the search for lower states, in the DFT code (60 atoms): 274 s on 16 vCPUs (Intel Xeon).", "r²SCAN+rVV10 states of a free atom in the DFT code (1 atoms): 28 s on 8 vCPUs (AMD EPYC).", "r²SCAN+rVV10 single point of a clean slab, for its band edges, in the DFT code (60 atoms): 9 s on one H200.", "r²SCAN+rVV10 single points for the adatom's vibrations in the DFT code, 3 runs (61 atoms): 244 to 385 s each on 16 vCPUs (AMD EPYC 9755, Intel Xeon 6975P-C).", "rev-vdW-DF2 relaxation of a clean slab, 2 runs (60 atoms): 17 to 62 s each on 16 vCPUs (AMD EPYC).", "rev-vdW-DF2 single point of a clean slab, with the search for lower states, in the DFT code (60 atoms): 73 s on 16 vCPUs (AMD EPYC).", "rev-vdW-DF2 states of a free atom in the DFT code (1 atoms): 23 s on 8 vCPUs (AMD EPYC).", "rev-vdW-DF2 points that settle a saddle, and its search for lower states, in the DFT code, 2 runs (61 atoms): 165 to 585 s each on 16 vCPUs (AMD EPYC, Intel Xeon).", "rev-vdW-DF2 points that settle a minimum, and its search for lower states, in the DFT code (61 atoms): 291 s on 16 vCPUs (Intel Xeon).", "PBEsol relaxation of a clean slab, 2 runs (60 atoms): 11 to 44 s each on 16 vCPUs (AMD EPYC).", "PBEsol single point of a clean slab, with the search for lower states, in the DFT code (60 atoms): 38 s on 16 vCPUs (AMD EPYC).", "PBEsol states of a free atom in the DFT code (1 atoms): 9 s on 8 vCPUs (AMD EPYC).", "PBEsol points that settle a saddle, and its search for lower states, in the DFT code, 2 runs (61 atoms): 176 to 188 s each on 16 vCPUs (AMD EPYC).", "PBEsol points that settle a minimum, and its search for lower states, in the DFT code (61 atoms): 401 s on 16 vCPUs (Intel Xeon).", "HSE06+D3(BJ) single point of a clean slab, with the search for lower states, in the DFT code (60 atoms): 29 s on one H200.", "HSE06+D3(BJ) states of a free atom in the DFT code (1 atoms): 20 s on 8 vCPUs (AMD EPYC).", "HSE06+D3(BJ) single point of a clean slab, for its band edges, in the DFT code (60 atoms): 9 s on one H200.", "HSE06+D3(BJ) single points, with the search for lower states, in the DFT code (61 atoms): 2,068 s on 32 vCPUs (Intel Xeon)."]}